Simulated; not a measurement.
{"formula": "Ni3Sb(PO4)4", "space_group": "Pm", "property": "orbital make-up of the electronic states", "method": {"name": "r²SCAN+U (U = 2.4 eV on Ni), with Löwdin's projections of the states", "program": "our DFT code", "known_error": "In our tests on eleven compounds of Cr to Ni, VASP's U, which acts on other orbitals than our DFT code's, gave the d states 1 to 9 points more of the valence edge, in one made the lowest empty state another band's, and moved the d states' centre up by up to 0.4 eV and the anion's p down by up to 0.6 in the five where those were compared, while another choice of orbitals often changes a share by 10 to 60% of itself."}, "notes": ["Our DFT code projects the states on free atoms' orbitals, made orthogonal by Löwdin's method, and our own script averages over energy, so counts and shares are approximate.", "A shell's centre is the mean energy of the middle 80% of its filled states, over all its element's atoms, and its marks are the means around their 10% and 90% points. Its count includes its share of the bonds, so a formally empty shell has one too.", "What a shell has below the lowest energy that is counted, as in the 2s bands of N, O and F, is left out, so its count can be short.", "Energies are from the Fermi level, and states are counted down to −12 eV, or −17 for Sb 5s. A shell may have gaps between its marks, so its centre is a mean and needn't be a level. Weight in a distant band can pull a mark far out, and the centre too.", "The U lowers the filled states of the shell that it acts on and raises the empty ones, so these figures depend on its size.", "Densities of states are of both spins, and are converged to about 5%, except beside narrow peaks and in dips. Those at the Fermi level are averaged over about 0.1 eV, so beside a steep edge they take in its tail.", "The rest of the states lies in shells that aren't named, such as most elements' outer s, or in no orbital, as between the atoms. Most metals' empty p shells aren't projected on, so their neighbours' counts and shares take in part of that weight.", "These states are calculated without spin–orbit coupling, which would split Sb 5p.", "The remaining notes are on the crystal's structure and ground state.", "r²SCAN+U can choose the wrong magnetic order, or give one to a crystal that really has none."], "caution": "The crystal's structure or ground state is in some doubt; see the notes after the results.", "values": {"filled_shells": {"Ni 3d": {"electrons_per_atom": 8.1, "centre_eV": -3.03, "lower_mark_eV": -5.6, "upper_mark_eV": -1.1}, "Sb 5s": {"electrons_per_atom": 0.7, "centre_eV": -11.19, "lower_mark_eV": -12.3, "upper_mark_eV": -6.5}, "Sb 5p": {"electrons_per_atom": 1.1, "centre_eV": -7.77, "lower_mark_eV": -9.9, "upper_mark_eV": -4.4}, "P 3p": {"electrons_per_atom": 1.1, "centre_eV": -5.93, "lower_mark_eV": -8.2, "upper_mark_eV": -2.7}, "O 2p": {"electrons_per_atom": 5.0, "centre_eV": -3.93, "lower_mark_eV": -7.7, "upper_mark_eV": -1.2}}, "states_at_the_fermi_level_per_eV_per_atom": 0.074, "mean_states_per_eV_per_atom_in_ranges_from_the_fermi_level": {"−1.5 to 0 eV": 0.44, "−0.3 to 0 eV": 0.16, "0 to 0.3 eV": 0.13, "0 to 1.5 eV": 0.028}, "shares_at_the_fermi_level_percent": {"O 2p": 76, "Ni 3d": 20, "P 3p": 1, "the rest": 3}, "states_at_the_fermi_level_per_eV_per_atom_of_its_element": {"Ni 3d": 0.12, "Sb 5s": 0.0, "Sb 5p": 0.001, "P 3p": 0.003, "O 2p": 0.085}}, "structure": {"cell": {"a": 4.767, "b": 5.727, "c": 9.745, "beta": 89.77}, "sites": [["Ni", "1a", 0, 0, 0], ["Ni", "1a", 0.3675, 0, 0.5079], ["Ni", "1b", 0.5054, 0.5, 0.9661], ["Sb", "1b", 0.8776, 0.5, 0.4506], ["P", "1a", 0.56, 0, 0.8245], ["P", "1a", 0.834, 0, 0.3103], ["P", "1b", 0.0584, 0.5, 0.1368], ["P", "1b", 0.3034, 0.5, 0.6464], ["O", "1a", 0.1396, 0, 0.3421], ["O", "1a", 0.2417, 0, 0.8429], ["O", "1a", 0.6057, 0, 0.6691], ["O", "1a", 0.7547, 0, 0.1634], ["O", "1b", 0.1372, 0.5, 0.2979], ["O", "1b", 0.2641, 0.5, 0.7954], ["O", "1b", 0.6167, 0.5, 0.6054], ["O", "1b", 0.7453, 0.5, 0.133], ["O", "2c", 0.1455, 0.2966, 0.5658], ["O", "2c", 0.2085, 0.29, 0.0701], ["O", "2c", 0.6792, 0.211, 0.3915], ["O", "2c", 0.7092, 0.21, 0.8948]], "relaxed_in": "r²SCAN+U (U = 2.4 eV on Ni)", "starting_structure": "a calculated one from the Alexandria database"}, "ground_state": {"method": "r²SCAN+U", "program": "our DFT code", "energy_above_hull_meV_per_atom": 101, "magnetic_order": "ferromagnetic", "kind_of_order_is_decided_in_this_method": false}, "notes_on_the_results": {"notes": ["Within 1.5 eV of the Fermi level the density of states, per eV and atom and averaged over about 0.1 eV, is highest (0.77) at −1.40 eV. Unaveraged, it is under 0.002, as in a gap or a very light band, from about +0.37 to +1.67 eV.", "The remaining notes are on the crystal's structure and ground state.", "The magnetic order is undecided, since the lowest states are too close to rank with confidence.", "The electrons with a U may settle in several states, and this is the lowest that a search found in this cell.", "The crystal comes out as a metal with its U, which suits insulators: a U favours moments, and an order of charges or orbitals that would open a gap can be missed."]}, "run_times": {"this_property": ["Our DFT code, r²SCAN+U single point with density of states (24 atoms, 192 k-points, 1,176-point k-mesh for the density of states, spin-polarised): 6.5 min on 16 vCPUs (AMD EPYC)."]}}